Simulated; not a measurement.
{"formula": "Hf5FeSb2", "space_group": "I4/mcm", "property": "Mössbauer parameters", "of": {"nucleus": "121Sb"}, "method": {"name": "r²SCAN", "program": "dft", "known_error": "In our tests its isomer shifts missed 16 measured ones by 0.5 mm/s on average, and its quadrupole couplings missed 83 measured ones of various elements, three of them Sb's, by 10% in the median."}, "notes": ["The parameters are for atoms at rest. Velocities are for the γ ray of 37.13 keV. The coupling is eQVzz, for the ground level's tabulated quadrupole moment Q of −543 mb (Stone, IAEA, INDC(NDS)-0833, 2021).", "The hyperfine field rests on the calculated magnetic order, leaves out its orbital and dipolar parts, and isn't given as a value. At Sb in Pd₂MnSb it was 15% too large (Phys. Rev. C 13, OSTI 7362589).", "The isomer shift is against InSb, from the density at the nucleus by a straight line that is fitted to the measured shifts of 16 sites. In our tests that line put InSb itself at +0.47 mm/s, and not at zero. How well it ranks similar crystals hasn't been tested.", "Spin–orbit coupling is left out, which can move the gradients at and beside Hf and Sb. In our tests it moved some heavy elements' by next to nothing, and Bi's in Bi₂Se₃ by over half.", "The gradients are those of the magnetic state, whose order, uneven filling of the orbitals or slight distortion can give a site a gradient or an asymmetry that the structure's symmetry forbids.", "Where the asymmetry is near 1, the signs and Vzz's axis say little.", "The remaining notes are on the crystal's structure and ground state.", "r²SCAN puts the magnetic metals Cr, Fe and Co too low in energy beside many of their compounds, so one that has been made can seem unstable, most of all where that element is among its competing phases.", "r²SCAN can give a metal moments that are too large, or that the real one lacks, and can choose the wrong order."], "values": {"sites": {"Sb": {"isomer_shift_mm_per_s": 2.29, "quadrupole_coupling_mm_per_s": -6.2, "Vzz_1e21_V_per_m2": 14.2, "asymmetry": 0.81, "Vzz_axis": "along c", "contact_hyperfine_field_T": null}}}, "structure": {"cell": {"a": 10.916, "c": 5.505}, "sites": [["Hf", "4b", 0, 0.5, 0.25], ["Hf", "16k", 0.073, 0.2063, 0], ["Fe", "4a", 0, 0, 0.25], ["Sb", "8h", 0.164, 0.664, 0]], "relaxed_in": "r²SCAN", "starting_structure": "a calculated one from the Materials Project"}, "ground_state": {"method": "r²SCAN", "program": "dft", "energy_above_hull_meV_per_atom": 18, "magnetic_order": "ferromagnetic"}, "notes_on_the_results": {"notes": ["At Sb the calculation gives a contact hyperfine field of −11.6 T, counted as positive along the crystal's net spin moment.", "By Löwdin's projections, Sb's valence shell holds 1.42 s and 3.69 p electrons, of which the p orbital along the axis of Vzz holds 1.19 electrons, and the two across it 1.25 each on average. These counts move charge from anions to cations, so they compare only between sites with like neighbours, and to about 0.03 electron. In our tests an imbalance of under 0.2 electron followed the gradient poorly. In a few test crystals an s electron was worth about −19 mm/s of shift, and a p electron +1."]}, "run_times": {"this_property": ["r²SCAN single point with electric field gradients, 2 runs (16 atoms, spin-polarised): 82 s (320 k-points) and 4.1 min (648 k-points) on 16 vCPUs (Intel Xeon).", "r²SCAN single point (16 atoms, 320 k-points, spin-polarised): 94 s on 16 vCPUs (Intel Xeon).", "Together these used 1.9 vCPU-hours."]}}